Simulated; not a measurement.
{"formula": "SrIr", "space_group": "Cmcm", "property": "Mössbauer parameters", "of": {"nucleus": "193Ir"}, "method": {"name": "r²SCAN", "program": "dft", "known_error": "These runs use's own PAW data, which differ from the ground state's."}, "notes": ["Spin–orbit coupling is left out, which can move the gradients at and beside Ir. In our tests it moved some heavy elements' by next to nothing, and Bi's in Bi₂Se₃ by over half.", "Where the asymmetry is near 1, the signs and Vzz's axis say little."], "caution": "The crystal's structure or ground state is in some doubt; see the notes after the results.", "values": {"sites": {"Ir": {"isomer_shift_mm_per_s": 2.64, "quadrupole_splitting_mm_per_s": -0.75, "Vzz_1e21_V_per_m2": -4.27, "asymmetry": 0.94, "Vzz_axis": "along b"}}}, "structure": {"cell": {"a": 4.799, "b": 10.291, "c": 4.523}, "sites": [["Sr", "4c", 0, 0.1462, 0.25], ["Ir", "4c", 0, 0.4618, 0.25]], "relaxed_in": "r²SCAN", "starting_structure": "a calculated one, made by putting other elements into a structure from the Materials Project or the Crystallography Open Database and relaxing it with the learned potential PET-OMat"}, "ground_state": {"method": "r²SCAN", "program": "dft", "energy_above_hull_meV_per_atom": 27, "magnetic_order": "none"}, "notes_on_the_results": {"notes": ["The parameters are for atoms at rest. Velocities are for the γ ray of 73 keV. The splitting has the sign of eQVzz, for the ground level's tabulated quadrupole moment Q of +751 mb (Stone, IAEA, INDC(NDS)-0833, 2021).", "By Löwdin's projections in the DFT code, Ir's d orbitals hold 8.03 electrons, and dxy + dx²−y² − (dxz + dyz)/2 − dz² is −0.35, with z along the axis of Vzz. These counts move charge from anions to cations, so they compare only between sites with like neighbours, and to about 0.03 electron. A positive imbalance makes Vzz more positive, but uneven p orbitals, which aren't counted, often outweigh it.", "The isomer shift is against Ir metal, from the density at the nucleus by a straight line that is fitted to the measured shifts of 7 sites. So few sites make the known error itself unsure, and five of them are complex ions, which we calculated in salts of our own choice.", "The remaining notes are on the crystal's structure and ground state.", "The crystal lies 27 meV per atom above another structure of this formula, one built by analogy with a form of CaIr, in space group P6_3/mmc."]}, "run_times": {"this_property": ["r²SCAN single point with electric field gradients (4 atoms, 9,216 k-points): 1.9 min on 4 vCPUs (Intel Xeon).", "r²SCAN single point with electric field gradients on a coarser k-mesh as a check (4 atoms, 3,456 k-points): 45 s on 4 vCPUs (Intel Xeon).", "r²SCAN single point (4 atoms, 2,000 k-points): 24 s on 4 vCPUs (AMD EPYC).", "Together these used 12 vCPU-minutes."]}}